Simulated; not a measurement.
{"formula": "MgTi2Pt3", "space_group": "P4/mmm", "property": "optical response and colour of a metal", "method": {"name": "r²SCAN", "program": "dft", "known_error": "In our tests on 21 metals, its reflectance near 633 nm missed the measured one by 4 percentage points in the median, but by 19 to 28 in copper, TiN and AuAl₂, and in an earlier test by 38 in VN."}, "notes": ["The spectrum is that of independent particles, without local fields or spin–orbit coupling. The free electrons' damping isn't calculated, but taken as 0.1 eV. The transitions between bands are smeared by 0.1 eV, and their lifetimes, which would smooth peaks and dips, are left out.", "A reflectance is a flat surface's at normal incidence, and the colour is that of its mirror reflection in daylight. They and ε are means over polarisations. The film is free-standing and has that mean ε, and the sunlight is AM1.5G. The sphere is far smaller than the wavelength, and a value for a range is a mean over photon energy.", "These are the figures of the magnetic order that is given, and can change much with that order. The plasma energy and colour can be far off if the moments are false.", "The lowest plasmon is taken as the first energy at which ε₁ rises through zero with an ε₂ under 2, or under 5 if that zero is sharp. The strongest peak of energy loss can lie far higher. Over 8 eV ε₁ often grazes zero, so the plasmon can be many eV wide, and another zero could have counted. Its energy hasn't been tested against measurement.", "The remaining notes are on the crystal's structure and ground state.", "r²SCAN can give a metal moments that are too large, or that the real one lacks, and can choose the wrong order."], "values": {"unscreened_plasma_energy_of_free_electrons_eV": 4.9, "least_unscreened_plasma_energy_over_polarisations_eV": 4.84, "polarisation_of_plasmon_and_onset": "none, as they are those of the mean ε", "lowest_plasmon_eV": 11.53, "interband_onset_eV": null, "reflectance_percent": {"450 nm": 49, "550 nm": 56, "633 nm": 62, "650 nm": 62}, "permittivity_at_633_nm": {"ε1": -7.1, "ε2": 22}, "interband_ε2": {"0.5 eV": 47, "0.75 eV": 40, "1 eV": 43, "1.25 eV": 41, "1.5 eV": 33, "2 eV": 21, "3 eV": 14, "5 eV": 10}, "plasmonic_quality_−ε1/ε2_at_633_nm": 0.32, "colour_CIELAB": {"L*": 80, "a*": 1, "b*": 8, "C*": 8}, "sunlight_absorbed_by_an_opaque_piece_percent": 38, "daylight_through_a_10_nm_film_percent": 24, "width_of_hyperbolic_range_eV": 0.0, "absorption_of_a_small_sphere_in_water_um2_per_um3": {"400 to 700 nm": 17, "700 to 1350 nm": 4.0}, "mean_interband_ε2_from_800_to_2500_nm": 41}, "structure": {"cell": {"a": 2.86, "c": 11.32}, "sites": [["Mg", "1a", 0, 0, 0], ["Ti", "2g", 0, 0, 0.3305], ["Pt", "1d", 0.5, 0.5, 0.5], ["Pt", "2h", 0.5, 0.5, 0.1685]], "relaxed_in": "r²SCAN", "starting_structure": "a calculated one from the Alexandria database"}, "ground_state": {"method": "r²SCAN", "program": "dft", "energy_above_hull_meV_per_atom": 10, "magnetic_order": "antiferromagnetic"}, "notes_on_the_results": {"notes": ["The free electrons' plasma energy is 4.90 eV (4.8 across c and 5.0 along c). The mean ε₁ first rises through zero at 0.96 eV, but with an ε₂ of 45 that is too damped to count as a plasmon. The lowest zero that is sharp, or has little loss, is the plasmon at 11.53 eV.", "The mean ε₂ of the transitions between bands is already over 1 at 0.3 eV, the lowest energy that is looked at, so no onset is given. A clear window, in which it stays under 1 just above the plasmon, is looked for only where the plasmon lies under 5 eV.", "The absorption of a small sphere of it in water has no strong, clear peak between 0.5 and 5 eV, but rises to 55 μm² per μm³ by 5 eV. The sphere's plasmon needs ε₁ near −3.5 and a small ε₂.", "From 2.79 eV to 4.71 eV, ε₁ is negative for one polarisation and positive for another, and that is the widest of several such stretches. But to count as hyperbolic it has to be larger in size than ε₂ in both, and no such range is 0.05 eV wide. Within that stretch it comes nearest at 3.96 eV, where ε is −3.4 + 13i across c and 5.0 + 13i along c."]}, "run_times": {"this_property": ["r²SCAN single point with independent-particle optics (6 atoms, 864 k-points, 432-point k-mesh for the optics, 99 bands, k·p interpolation between the k-points, spin-polarised): 82 s on 4 vCPUs (AMD EPYC)."]}}